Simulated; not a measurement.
{"formula": "TaO2", "space_group": "I4_1/a", "property": "refractive index and optical absorption", "method": {"name": "r²SCAN by independent particles, moved to HSE06's gap, without excitons, local fields, phonons or spin–orbit coupling", "program": "dft", "known_error": "In our tests on 54 crystals with direct gaps over 1.2 eV, it missed the refractive index measured below the gap by 3% on average, while Abbe numbers were about a quarter too high, and absorption near the edge was often only half the measured."}, "notes": ["The onsets share the error of HSE06's gap. In our tests on 150 semiconductors to which it gave 1 to 4 eV, HSE06 missed the measured gap by 0.3 eV on average, and was up to about 1 eV too narrow in ionic ones.", "Coordinates of k are in the reciprocal axes of the conventional cell."], "structure": {"origin_choice": 2, "cell": {"a": 13.748, "c": 5.946}, "sites": [["Ta", "16f", 0.1152, 0.1244, 0.4745], ["Ta", "16f", 0.1252, 0.3834, 0.2236], ["O", "16f", 0.0121, 0.3742, 0.9901], ["O", "16f", 0.0263, 0.3756, 0.503], ["O", "16f", 0.1249, 0.0246, 0.7488], ["O", "16f", 0.125, 0.012, 0.2574]], "relaxed_in": "r²SCAN", "starting_structure": "a calculated one from the Open Quantum Materials Database"}, "values": {"refractive_index_at_long_wavelengths": 2.82, "electronic_permittivity": 7.94, "refractive_index_at_589_nm": 2.51, "refractive_index_at_589_nm_by_polarisation": {"across c": 2.31, "along c": 3.08}, "birefringence_at_long_wavelengths": 0.251, "birefringence_at_589_nm": 0.771, "abbe_number": null, "onset_of_direct_absorption_at_1_per_μm_eV": 1.62, "onset_above_band_gap_eV": 0.25, "onset_of_direct_absorption_at_10_per_μm_eV": 1.74, "direct_absorption_at_589_nm_per_μm": 24, "efficiency_of_an_ideal_solar_cell_0.5_μm_thick_by_direct_absorption_percent": 24.5}, "ground_state": {"method": "r²SCAN", "program": "dft", "energy_above_hull_meV_per_atom": 44, "magnetic_order": "none"}, "notes_on_the_results": {"notes": ["Every transition is moved up by 0.74 eV, which makes the least direct gap 1.60 eV, as in HSE06. The band gap in HSE06 is 1.37 eV, and without phonons nothing is absorbed between the two.", "The transition across r²SCAN's least direct gap, at a point near k = (0.34, 0.09, 0.24), is forbidden or nearly so: its Kane energy 2|p|²/m is under 0.01 eV. The first transition at that point whose mean Kane energy is 1 eV or more lies 2.96 eV higher.", "The polarisations' onsets lie close together: their spread, from where one reaches 1 per μm to where all do, is 0.01 eV.", "Up to 9 eV, the mean ε₂, smoothed, has peaks of 9.1 at 1.9 eV, 5.5 at 4.5 eV, 6.4 at 5.5 eV and 5.5 at 7.3 eV.", "Light of 589 nm lies above the direct gap, so the index there is the real part of a complex one, which we haven't tested and which can change fast with the wavelength. The mean index doesn't rise from 656 nm to 486, where it is 3.14 and 2.15, so it has no Abbe number.", "Sunlight (AM1.5G) offers 33.8 mA/cm² above the band gap of 1.37 eV, of which a film 500 nm thick on a mirror, with no reflection at its front, absorbs 24.9 by direct transitions. With only the radiative loss of a perfect absorber with that gap, a film's efficiency would be 24.5%.", "Spin–orbit coupling, which is left out, narrows the band gap by 0.05 eV, but hardly changes the least direct one.", "The remaining notes are on the crystal's structure and ground state.", "At its size, the gap in r²SCAN is typically 20 to 40% too narrow, by our tests, and can be under half the real one."]}, "run_times": {"this_property": ["HSE06 single point with band energies (48 atoms, 24 k-points, bands at 4 k-points): 70 s on 32 vCPUs (AMD EPYC).", "r²SCAN single point with independent-particle optics, 2 runs (48 atoms, 81 k-points): 31 s (1 k-point for the optics, 139 empty bands) and 36 min (208 empty bands) on 16 vCPUs (AMD EPYC).", "Together these used 10 vCPU-hours."]}}